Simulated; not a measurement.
{"formula": "InAs3O9", "space_group": "Cc", "property": "Bader charges", "method": {"name": "r²SCAN, with Bader's analysis of the density", "program": "our DFT code", "known_error": "In our tests on over 100 crystals, our DFT code's and VASP's mean charges of an element differed by 0.01 e in the median, and by about 0.3 e at most, in perchlorates, where our DFT code's match a calculation with all the electrons."}, "notes": ["A Bader charge is not an oxidation state: in a salt it's usually smaller, and in an alloy it also counts how the atoms share the space.", "Our own script averages the atoms' charges, and gives any maximum of the density on a bond between two like atoms of a non-metal or metalloid to those atoms.", "The remaining notes are on the crystal's structure and ground state.", "The gap in r²SCAN is typically 20 to 30% too narrow, by our tests."], "values": {"mean_charges_e": {"In": 2.13, "As": 2.87, "O": -1.19}, "mean_basin_volumes_Å3": {"In": 11.6, "As": 8.0, "O": 17.0}}, "structure": {"cell": {"a": 14.085, "b": 6.863, "c": 10.037, "beta": 128.02}, "sites": [["In", "4a", 0, 0.2338, 0], ["As", "4a", 0.1374, 0.4209, 0.8239], ["As", "4a", 0.2591, 0.0596, 0.7786], ["As", "4a", 0.3616, 0.393, 0.6772], ["O", "4a", 0.0302, 0.3335, 0.8267], ["O", "4a", 0.0985, 0.4853, 0.1458], ["O", "4a", 0.1301, -0.0002, 0.0969], ["O", "4a", 0.2202, 0.4024, 0.4793], ["O", "4a", 0.2457, 0.2408, 0.8896], ["O", "4a", 0.3417, 0.1062, 0.423], ["O", "4a", 0.3522, 0.161, 0.7378], ["O", "4a", 0.3628, 0.4449, 0.2987], ["O", "4a", 0.4773, 0.3903, 0.6751]], "relaxed_in": "r²SCAN", "starting_structure": "a calculated one from the Alexandria database"}, "ground_state": {"method": "r²SCAN", "program": "our DFT code", "energy_above_hull_meV_per_atom": 22, "magnetic_order": "none"}, "run_times": {"this_property": ["Our DFT code, r²SCAN single point with Bader charges (26 atoms, 108 k-points): 35 s on 16 vCPUs (AMD EPYC)."]}}